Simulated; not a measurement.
{"formula": "Sn6PTe3Se2", "space_group": "C2/m", "property": "Bader charges", "method": {"name": "r²SCAN+rVV10, with Bader's analysis of the density", "program": "our DFT code", "known_error": "In our tests on over 100 crystals, our DFT code's and VASP's mean charges of an element differed by 0.01 e in the median, and by about 0.3 e at most, in perchlorates, where our DFT code's match a calculation with all the electrons."}, "notes": ["A Bader charge is not an oxidation state: in a salt it's usually smaller, and in an alloy it also counts how the atoms share the space.", "Our own script averages the atoms' charges, and gives any maximum of the density on a bond between two like atoms of a non-metal or metalloid to those atoms.", "Electrons between the atoms, as in an electride, count as an atom's unless the density has a maximum there.", "The values leave out spin–orbit coupling."], "values": {"mean_charges_e": {"Sn": 0.79, "P": -0.99, "Te": -0.66, "Se": -0.87}, "mean_basin_volumes_Å3": {"Sn": 23.8, "P": 26.1, "Te": 35.8, "Se": 29.6}}, "structure": {"cell": {"a": 7.424, "b": 12.871, "c": 7.442, "beta": 109.32}, "sites": [["Sn", "4i", 0.24, 0, 0.7681], ["Sn", "8j", 0.2335, 0.1582, 0.2242], ["P", "2a", 0, 0, 0], ["Te", "2d", 0, 0.5, 0.5], ["Te", "4h", 0, 0.1683, 0.5], ["Se", "4g", 0, 0.3319, 0]], "relaxed_in": "r²SCAN+rVV10", "starting_structure": "a calculated one from the Alexandria database"}, "ground_state": {"method": "r²SCAN+rVV10", "program": "our DFT code", "energy_above_hull_meV_per_atom": 46, "magnetic_order": "none"}, "run_times": {"this_property": ["Our DFT code, r²SCAN+rVV10 single point with Bader charges (12 atoms, 288 k-points): 56 s on 16 vCPUs (AMD EPYC)."]}}